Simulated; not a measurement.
{"formula": "Ca2NF", "space_group": "Fd-3m", "property": "point defect", "of": {"defect": "interstitial N"}, "method": {"name": "r²SCAN supercell at one k-point, searched from several starting structures in PBEsol, corrected for its size, and set against HSE06's band edges", "program": "VASP 6.6.1, with our DFT code for the band edges and the permittivity, and pydefect 0.10.1 for the correction", "known_error": "This sort of defect wasn't checked systematically, but donors' levels deeper than 0.1 eV were 0.4 eV from measured ones on average, and anion vacancies' 0.6 eV, and localised holes were up to 0.8 eV too deep; formation energies were 0.5 eV off for Schottky and Frenkel pairs, nearly all in halides, and a like calculation of neutral oxygen vacancies was 0.8 eV off."}, "notes": ["The remaining notes are on the crystal's structure and ground state.", "The gap in r²SCAN is typically 20 to 30% too narrow, by our tests."], "caution": "Some of these results are doubtful; see the notes after them.", "structure": {"origin_choice": 2, "cell": {"a": 9.93}, "sites": [["Ca", "32e", 0.2396, 0.2396, 0.2396], ["N", "16c", 0, 0, 0], ["F", "16d", 0.5, 0.5, 0.5]], "relaxed_in": "r²SCAN", "starting_structure": "a calculated one from the Open Quantum Materials Database"}, "values": {"host_band_gap_eV": 3.0, "stable_charges": null, "transition_levels": [{"charges": "0/-1", "above_valence_band_eV": null, "below_conduction_band_eV": null}, {"charges": "-1/-2", "above_valence_band_eV": null, "below_conduction_band_eV": null}, {"charges": "-2/-3", "above_valence_band_eV": 1.67, "below_conduction_band_eV": 1.33, "kind": "hole localised at the defect"}], "formation_energy_with_fermi_level_at_valence_band_top_eV": {"0": 2.43, "-1": null, "-2": 4.73, "-3": 6.39}, "formation_energy_with_fermi_level_in_mid_gap_eV": 1.73, "growth_for_these_energies": {"favours_the_defect": "most", "chemical_potentials_from_elements_at_0_K_eV": {"N": -1.03}, "in_equilibrium_with": ["N₂ gas at 1000 K and 1 bar"]}, "opposite_growth": {"chemical_potentials_from_elements_at_0_K_eV": {"N": -2.64}, "in_equilibrium_with": ["solid CaF₂ from the Materials Project", "solid Ca₂N from the Materials Project"], "adds_to_formation_energy_eV": 1.61}, "unpaired_electrons": {"0": 1, "-1": 0, "-2": 1, "-3": 0}, "capture_of_a_carrier": {"charge_before": -2, "captures": "electron", "zero_phonon_line_eV": 1.33, "relaxation_energy_eV": 0.63, "mean_phonon_energy_meV": 50, "huang_rhys_factor": 12.4, "classical_barrier_to_nonradiative_capture_eV": 0.2, "emission_peak_if_radiative_eV": 0.7, "emission_width_at_300_K_eV": 0.48}}, "ground_state": {"method": "r²SCAN", "program": "our DFT code", "energy_above_hull_meV_per_atom": 0, "magnetic_order": "none"}, "notes_on_the_results": {"notes": ["Charges from +3 to −3 were calculated, in a supercell of 64 atoms whose images lie 9.9 Å apart. There, at one mean-value k-point, away from Γ, VASP relaxed 35 defect structures with PBEsol, and then, with r²SCAN, the best at each charge that the defect held. A relaxation stops, often at its first step in the second functional, once it is predicted to gain under 4 meV more in the first or 8 meV in the second, and that gain is counted. One that runs out of steps may have up to 50 meV left. The size correction (after Kumagai and Oba) uses a static permittivity of 17.0.", "Aligned by the mean electrostatic potential, HSE06's valence-band top lies 0.48 eV below r²SCAN's, and its conduction-band bottom 0.24 eV above r²SCAN's, whose gap is 2.27 eV with the supercell's settings. Unless it is said below, a deep level stays put while those edges move, so its depth changes by that edge's shift.", "The charges' crossing (0/−3) lies 1.32 eV above the valence-band top. At the level (−2/−3) the hole is localised on a single N (one with 6 Ca neighbours). Its energy is taken from the orbital that it empties, in the distorted cell with that orbital filled, since r²SCAN would spread it out, and moves with the valence-band top from r²SCAN to HSE06.", "At a charge of −3, it has 6 Ca at 2.34 to 2.59 Å and 1 F at 2.79 Å, and one F atom has moved 2.4 Å away from it. At a charge of 0, with one unpaired electron and 74% of the atoms' spin on two N, it has 1 N at 1.30 Å. At a charge of +2, with one unpaired electron and 71% of the atoms' spin on two N, it has 1 N at 1.21 Å. At a charge of +3, it has 1 N at 1.18 Å. At a charge of −2 the defect has the localised hole. 64% of its orbital is on one N, with 6% on one Ca nearby. The N's 6 bonds to Ca, of 2.34 to 2.59 Å, change by between −0.03 and +0.16 Å.", "From its element at 0 K, whatever else that would form, it costs 1.03 eV less.", "At a charge of −2 the defect can capture an electron from the conduction-band bottom, which frees 1.33 eV. The atoms then move, by 1.4 amu^½ Å in mass-weighted distance, and give 0.63 eV to phonons, so the emission peaks at 0.70 eV. Of that relaxation, 0.33 eV is the correction for the cell's size, mostly for the ions' polarisation beyond it. The motion and its forces are only those within the cell. By the forces that set off that motion, the phonons' mean energy is 50 meV, and so the Huang–Rhys factor is 12. That makes the band 0.42 eV wide at half its height in the cold, and 0.48 eV at 300 K. The two states' parabolas cross 0.20 eV up, which is the classical barrier to capture without light. Any error in HSE06's gap passes into these energies. Stiff modes rule the phonons' mean energy, so the Huang–Rhys factor is a lower bound. In our tests in GaN, this method's emission peaks were 0.15 to 0.9 eV too low.", "At a charge of +3, +1 and −1 at least one starting structure didn't settle, or rearranged the whole cell, and is left out. The search stops at a charge of +3, though the defect has more electrons to lose. So a level may be missing, and the formation energy too high where the Fermi level is low.", "At a charge of +2, but for the move of the valence-band top to HSE06's, holes are bound hardly more deeply than in the perfect crystal, if at all, and may lie on the host. So that charge isn't counted. The closed shell at a charge of −1 came out unstable beside a stable open one, from whose structure it wasn't started. So a lower form or spin of it may have been missed, and its energy and levels aren't settled. A separate search, for the crystal's doping limits, found this defect lower, with a formation energy at the valence-band top of 0.83 eV at a charge of +1. So which charges are stable isn't settled, nor is any level or energy that this undercuts. By this method a hole also traps itself in the perfect crystal, by 0.51 eV, so no more than the rest of its depth binds it to the defect. Whether a charge more positive than 0 is stable isn't known, since that turns on an energy that this method can't give.", "These numbers aren't settled, and are only for information. The charges that came out stable are +3, +2, 0, −2 and −3. With the Fermi level at the valence-band top, the formation energy came out at 0.27 eV at a charge of +3, 0.37 eV at +2, 1.46 eV at +1 and 4.27 eV at −1. Counted from the valence-band top, the runs put the level (+3/+2) at 0.10 eV, the level (+2/0) at 1.03 eV and the level (0/−2) at 1.15 eV.", "F₂ and N₂ are taken as no richer than at 1000 K and 1 bar, and all else is at 0 K. With the Fermi level less than 0.87 eV below the conduction-band bottom its energy is below zero, so it would form until it had pushed the Fermi level back.", "Its structure at a charge of −1 isn't described here, and may differ by bonds that are broken or made. Each charge's spin was chosen at a k-point that splits degenerate levels, and in PBEsol unless another came close there, so a higher one may be the true one. Only its likeliest places were calculated, so a lower one may have been missed. At a charge of −3 it has pushed one F so far that it may have taken that atom's site, and left that atom as the interstitial. The two may then cost less apart. Only the nearest neighbours are listed, so longer bonds may be left out. HSE06 often makes so wide a gap too narrow, by a few tenths of an eV or, in the widest, by over 2 eV, so levels may lie further from one edge or both than is given, and one just inside the true gap may be missed. The edges' error also passes into the formation energies of charged states, and of those with a shallow or localised carrier.", "Another form of this crystal is 4 meV per atom lower, so this one may be unstable to a distortion that this supercell can't hold."]}, "run_times": {"this_property": ["Our DFT code, r²SCAN single point (16 atoms, 4×4×4 k-mesh): 9 s on 4 vCPUs (AMD EPYC).", "Our DFT code, HSE06 single point (16 atoms, 4×4×4 k-mesh): 20 s on 16 vCPUs (AMD EPYC).", "Our DFT code, r²SCAN single point with band energies (16 atoms, 4×4×4 k-mesh, bands at 4 k-points): 9 s on 4 vCPUs (AMD EPYC).", "Our DFT code, r²SCAN DFPT Γ-point phonons, permittivity and Born charges with their ground state (16 atoms, 4×4×4 k-mesh, further k-points of its own for the field's response): 19 s on 16 vCPUs (AMD EPYC).", "pydefect, finite-size charge corrections, 47 runs: 2 to 5 s each on 4 vCPUs, summing to 1.9 min.", "Its runs, timed or not, include those on the perfect crystal, and any on an element, but not those behind its hull of competing phases."]}}